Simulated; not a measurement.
{"formula": "YbAl3", "space_group": "Pm-3m", "property": "Bader charges", "method": {"name": "r²SCAN, with Bader's analysis of the density", "program": "our DFT code", "known_error": "In our tests on over 100 crystals, our DFT code's and VASP's mean charges of an element differed by 0.01 e in the median, and by about 0.3 e at most, in perchlorates, where our DFT code's match a calculation with all the electrons."}, "notes": ["A Bader charge is not an oxidation state: in a salt it's usually smaller, and in an alloy it also counts how the atoms share the space.", "Our own script averages the atoms' charges, and gives any maximum of the density on a bond between two like atoms of a non-metal or metalloid to those atoms.", "Electrons between the atoms, as in an electride, count as an atom's unless the density has a maximum there.", "The values leave out spin–orbit coupling.", "The remaining notes are on the crystal's structure and ground state.", "r²SCAN binds trivalent Yb too weakly, by about 0.6 eV for each Yb atom beyond its usual error, and divalent YbCl₂ by 0.4, in our tests against measurement. It also puts Yb's filled 4f levels too high, which narrows the gap of a compound of divalent Yb or closes it."], "caution": "The crystal's structure or ground state is in some doubt; see the notes after the results.", "structure": {"cell": {"a": 4.198}, "sites": [["Yb", "1a", 0, 0, 0], ["Al", "3c", 0, 0.5, 0.5]], "relaxed_in": "r²SCAN", "starting_structure": "a calculated one from the Materials Project"}, "values": {"mean_charges_e": {"Yb": 1.06, "Al": -0.35}, "mean_basin_volumes_Å3": {"Yb": 15.5, "Al": 19.5}}, "ground_state": {"method": "r²SCAN", "program": "our DFT code", "energy_above_hull_meV_per_atom": 0, "magnetic_order": "none"}, "notes_on_the_results": {"notes": ["The remaining notes are on the crystal's structure and ground state.", "Learned potentials relaxed some other structures of this formula and put them higher, and DFT didn't calculate them, so one may still be lower.", "Spin–orbit coupling takes the ground state's density of states at the Fermi level from 0.46 to 0.72 per eV per atom. So large a change may come from a sharp peak, and is then unreliable."]}, "run_times": {"this_property": ["Our DFT code, r²SCAN single point with Bader charges (4 atoms, 2,916 k-points): 9 s on 4 vCPUs (AMD EPYC)."]}}